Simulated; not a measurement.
{"material": "amorphous Si₅₄Na₃₀B₁₆ oxide", "nominal_atomic_percent": {"B": 6.48, "Na": 12.15, "O": 59.51, "Si": 21.86}, "how_its_cells_were_made": "The learned potential PET-MAD-S 1.6 cooled 6 melts of about 100 atoms (starting temperature 3800 to 4400 K) at 110 to 120 K/ps, with its pressure corrected to DFT's, to 45% of their starting temperature, and then to 300 K in a few ps. VASP, in r²SCAN+rVV10 without spin, then relaxed each glass's atoms and volume at 0 K. Springs kept the hot anions from pairing. So fast a quench leaves more disorder than a real glass has, and the composition may really crystallise or unmix.", "cell": "Number 1 of 6. One cell's values scatter about the glass's.", "atoms_in_the_cell": {"B": 6, "Na": 12, "O": 59, "Si": 22}, "structure": {"method": "A learned potential's quench, last relaxed in r²SCAN+rVV10 by our DFT code.", "cubic_cell_side_angstrom": 11.013, "positions_angstrom": {"B": [[0.23, 2.77, 8.51], [9.26, 6.3, 9.61], [8.9, 2.56, 8.54], [9.91, 10.01, 1.0], [10.74, 4.48, 4.41], [7.7, 9.92, 1.88]], "Na": [[2.02, 9.52, 0.1], [4.63, 7.66, 1.21], [10.54, 8.69, 8.95], [10.06, 0.46, 9.89], [1.5, 4.67, 6.33], [8.72, 5.09, 7.22], [7.72, 3.73, 0.04], [1.25, 5.82, 9.28], [5.54, 5.13, 2.93], [4.9, 9.78, 3.32], [10.41, 1.62, 5.94], [8.0, 7.14, 1.85]], "O": [[1.63, 8.92, 6.93], [9.42, 4.49, 4.04], [6.6, 7.44, 0.21], [10.08, 2.65, 9.3], [9.65, 6.63, 10.93], [10.53, 6.91, 2.4], [3.58, 4.07, 7.16], [5.35, 2.74, 3.15], [2.97, 0.63, 6.76], [0.77, 8.29, 4.46], [9.98, 4.52, 1.44], [1.7, 4.12, 2.61], [7.53, 4.87, 2.19], [6.68, 0.59, 7.61], [4.59, 3.03, 0.69], [10.76, 9.56, 0.12], [5.0, 7.46, 3.52], [5.03, 0.67, 1.66], [8.76, 2.49, 2.36], [0.86, 3.87, 8.24], [4.3, 9.63, 0.32], [4.11, 8.89, 7.92], [4.5, 0.72, 4.62], [4.69, 5.35, 5.06], [0.32, 5.73, 4.64], [7.28, 10.13, 3.2], [5.41, 2.8, 8.6], [2.94, 3.42, 4.7], [7.95, 5.78, 9.51], [2.88, 9.85, 4.77], [6.92, 10.2, 0.83], [5.72, 0.65, 10.09], [6.81, 9.03, 7.84], [8.86, 2.85, 7.26], [2.18, 10.47, 8.92], [7.81, 2.18, 9.38], [1.99, 7.92, 9.37], [1.72, 1.23, 4.59], [3.02, 1.98, 8.95], [0.66, 1.46, 8.03], [10.04, 6.45, 8.57], [5.81, 5.03, 10.64], [5.66, 6.85, 8.72], [8.01, 10.22, 5.78], [5.52, 7.56, 6.16], [9.07, 10.4, 8.22], [3.66, 5.43, 1.16], [3.02, 7.29, 5.41], [0.37, 1.98, 2.66], [5.41, 2.96, 5.72], [7.09, 1.32, 4.56], [8.91, 9.29, 1.7], [1.1, 5.73, 0.59], [0.42, 3.37, 4.71], [9.48, 0.51, 3.92], [3.49, 4.39, 9.71], [2.06, 6.7, 2.8], [9.81, 0.39, 1.26], [2.88, 1.97, 2.51]], "Si": [[1.69, 2.64, 3.57], [2.97, 0.44, 5.16], [7.99, 11.01, 4.39], [2.54, 8.95, 8.34], [3.87, 3.28, 8.56], [2.07, 8.6, 5.41], [2.18, 0.88, 8.14], [7.72, 10.33, 7.42], [4.38, 4.47, 0.03], [6.52, 6.43, 10.05], [4.12, 3.94, 5.61], [6.38, 1.52, 8.89], [10.56, 5.96, 1.04], [4.58, 6.99, 4.97], [9.94, 1.36, 2.56], [8.84, 4.1, 2.56], [0.64, 6.93, 3.59], [4.37, 2.09, 2.0], [5.42, 10.72, 0.37], [5.51, 8.1, 7.69], [2.16, 5.39, 1.82], [5.62, 1.91, 4.53]]}}, "density": {"method": "The volume that VASP's r²SCAN+rVV10 gave after the learned potential's quench.", "known_error": "It was 4% from the measured density (root mean square) in 45 oxide glasses and dense films.", "g_per_cm3": 2.37}, "thermal_conductivity": {"method": "Calculated by the harmonic theory of Allen and Feldman, in r²SCAN+rVV10 without spin, by our plane-wave PAW DFT code. That relaxed the cell's atoms again at its volume, to 0.003 eV/Å, and found its force constants by perturbation theory, at 500 eV and Γ. They were interpolated to 4×4×4 wavevectors, with the long-ranged forces of the Born charges. A mode's diffusivity sums its couplings to the others by the heat flux, and we gave that sum's delta function a Gaussian's standard deviation of 1.4 meV, which is four spacings of the lower half of the modes. The modes have Bose–Einstein statistics, and the structure is frozen at every temperature. Anharmonicity, the long free paths of sound waves, any electrons' heat and a film's interfaces are left out.", "known_error": "It usually reads low, and it failed its check on films. For about 55 bulk oxide glasses at room temperature, it gave a median 0.8 of the measured value, and 0.65 to 1.1 for eight in ten. About a quarter of those were measured as diffusivities, which we multiplied by our own heat capacities. For 19 oxide and nitride films the median was 0.8 too, but that range was 0.5 to 1.6, and it predicted the changes between one laboratory's films no better than assuming none. In–Zn and In–Ga–Zn oxides read 0.45 to 0.75, and no oxide of Hf or Zr could be checked. Other temperatures are nearly unchecked, and the cold values can be much lower still, as Si₃N₄'s was at 100 K.", "at_300_k_w_per_m_k": 0.791, "along_x_y_and_z_at_300_k_w_per_m_k": [0.786, 0.818, 0.769], "by_temperature_w_per_m_k": {"100 K": 0.42, "150 K": 0.567, "200 K": 0.666, "250 K": 0.738, "300 K": 0.791, "400 K": 0.865, "500 K": 0.912, "600 K": 0.942}}, "dielectric_response": {"method": "Perturbation theory in r²SCAN+rVV10 by our DFT code, on a shifted 2×2×2 mesh, with the ions' part from the harmonic modes at Γ. One soft mode can dominate that part in a cell.", "known_error": "These weren't themselves checked against measurements. In 356 oxide cells both constants were a median 2% above those of a method in VASP, whose static constant erred by about 25% against measured oxides. That one was 1.6 to 1.8 times too high for five of nine films with much La or Zr, and only 0.4 to 0.6 of the four highest measured constants, those of Nb₂O₅, SrTa₂O₆, LaLuO₃ and a bismuth borate.", "electronic_dielectric_constant": 2.24, "static_dielectric_constant": 5.49, "mean_born_charges_e": {"B": 2.0, "Na": 1.07, "O": -1.6, "Si": 3.15}}, "run_times": ["r²SCAN+rVV10 relaxation, perturbation theory with a field and Allen–Feldman sums in our DFT code (99 atoms): 366 s on 16 vCPUs (AMD EPYC)."]}